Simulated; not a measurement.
{"formula": "ZnCr2O4", "space_group": "Fd-3m", "property": "relaxed structure and ground state", "method": {"name": "r²SCAN+U (U = 1 eV on Cr)", "program": "dft", "in_general": "The crystal is relaxed with density functional theory in a plane-wave PAW code, using r²SCAN+U, with spin. That is r²SCAN, a meta-GGA functional, with Dudarev's U of 1.4 eV on Ti, 1 eV on V, 1 eV on Cr, 1.7 eV on Mn, 2.5 eV on Fe, 2.3 eV on Co, 2.4 eV on Ni, 2.7 eV on Mo and 3 eV on W. DFT starts from a learned potential's guess (PET-MAD or PET-OMat) where that lies near the starting structure, and from the starting structure too where the guess goes far. A few collinear magnetic orders are tried wherever a moment survives, and the relaxation keeps the starting symmetry unless such an order, or an order of the orbitals, lowers it. All this is at 0 K, for perfectly ordered crystals, without zero-point energy, spin–orbit coupling or long-range dispersion forces. Each U acts on the metal's d orbitals, made orthogonal to its neighbours' orbitals. Shinagawa et al. fitted the values to oxides' enthalpies and cathodes' voltages (2026, arXiv:2611.35542), and we refitted V's and Fe's to measured enthalpies, since theirs act on other orbitals and are too strong on these. With a U the d electrons can settle in several states. So where a magnetic ion's electrons have a choice of orbitals, or a magnet has little or no gap, the DFT code searches for the lowest state within the cell. Where its orbitals have less symmetry than the crystal, the atoms are free to follow. Bonding puts some charge into orbitals that are formally empty, most often under 0.4 of an electron for each orbital and spin, but up to about 0.75 in those that point at the anions around trivalent or tetravalent Mn or Ni. So a d shell's printed occupations add up to more than its ion's count, by about 0.3 for a divalent ion in an oxide, 1 for a trivalent one, 2 for a tetravalent one, and 2 to 4.5 where it is formally empty.", "caveats": ["The reference energies of O₂, F₂, Cl₂ and each metal with a U, and most values of U, were fitted to measured formation enthalpies, which may have included this crystal's."]}, "structure": {"origin_choice": 2, "cell": {"a": 8.33}, "sites": [["Zn", "8a", 0.125, 0.125, 0.125], ["Cr", "16d", 0.5, 0.5, 0.5], ["O", "32e", 0.2611, 0.2611, 0.2611]], "relaxed_in": "r²SCAN+U (U = 1 eV on Cr)", "starting_structure": "a measured one from the Crystallography Open Database", "before_relaxation": {"space_group": "Fd-3m", "origin_choice": 2, "cell": {"a": 8.329}, "sites": [["Zn", "8a", 0.125, 0.125, 0.125], ["Cr", "16d", 0.5, 0.5, 0.5], ["O", "32e", 0.2666, 0.2666, 0.2666]]}}, "values": {"volume_Å3_per_atom": 10.32, "density_g_per_cm3": 5.36, "formation_energy_eV_per_atom": -2.261, "band_gap_eV": 3.09, "least_direct_gap_eV": 3.09, "magnetic_order": "antiferromagnetic", "net_spin_moment_μB_per_formula_unit": 0.0, "largest_atomic_spin_moment_μB": 2.43}, "measured": ["Measured at 298 K: a = 8.329 Å (Levy, American Mineralogist, 2005; COD 9003703). The relaxed volume is the same. In the measured cell, the relaxed fractional coordinates put every atom within 0.08 Å of its measured place. One Zn atom's 4 nearest O in the measured crystal lie at a mean of 2.04 Å, and in the relaxed one the same atoms lie at a mean of 1.96 Å. Either the calculation or the measurement may be at fault, since published coordinates are often much less sure than the cell."], "notes_on_the_results": {"notes": ["Relaxed ZnCr₂O₄: space group Fd-3m, 14 atoms in the primitive cell, 10.32 Å³ per atom, 5.36 g/cm³", "Neighbours: Zn has 4 O at 1.96 Å [ZnO₄ tetrahedron]. Cr has 6 O at 1.99 Å [CrO₆ octahedron, angles 85 to 95°]. O has 1 Zn at 1.96 Å and 3 Cr at 1.99 Å. The shortest Cr–Cr distance is 2.94 Å, Zn–Cr 3.45 Å and Zn–Zn 3.61 Å.", "Formation energy: −2.261 eV per atom, from hcp Zn (space group P6_3/mmc), Cr's fitted energy and O₂'s fitted energy.", "Magnetism: antiferromagnetic, with no net moment. Spins are opposed in 2/3 of the Cr–Cr pairs at 2.94 Å. The spins form (210) layers 0.9 Å apart, two up and two down. The moments within atomic spheres, whose radii are about 0.4 of each atom's shortest bond and so grow with it, are Cr ±2.43 μB.", "This is the lowest state found from six collinear starts. On the structure relaxed from parallel spins, rougher runs with fewer k-points give the states these energies in meV per Cr, by the share of Cr–Cr pairs that are opposed: this order (2/3 at 2.95 Å and 1/3 at 5.11 Å), −22; 2/3 at 2.95 Å and 2/3 at 5.11 Å, −20; half at 2.95 Å and half at 5.11 Å, −15.1; 1/3 at 2.95 Å and 2/3 at 5.11 Å, −11.7; parallel, 0. With each relaxed and with the full k-points, this state lies 25 meV per Cr below parallel spins. The list leaves out the state without moments, which lies at +2705.", "This order strains the crystal by up to 0.2%, which is averaged out in the structure above.", "Occupations of the d shells' natural orbitals, out of 1 for each spin, with U = 1 eV on Cr: Cr, majority 0.98 × 3, 0.31, 0.30 and minority 0.24 × 2, 0.09 × 3.", "Band gap (r²SCAN+U): 3.09 eV, direct. That is in the zone of the magnetic cell, which is twice as large as the crystal's primitive cell and folds its bands."]}, "run_times": {"this_calculation": ["r²SCAN+U single point, 8 runs: from 3 s (14 atoms, 4×4×4 k-mesh, light settings) to 48 s (28 atoms, 32 k-points, spin-polarised, light settings) on 4 vCPUs (Intel Xeon), summing to 2.2 min.", "r²SCAN+U single point (28 atoms, 150 k-points, spin-polarised): 99 s on 16 vCPUs (Intel Xeon).", "r²SCAN+U relaxation, 2 runs (14 atoms, 4×4×4 k-mesh, spin-polarised, 5 steps): 26 to 98 s each on 4 vCPUs (Intel Xeon).", "r²SCAN+U relaxation, 2 runs (28 atoms, 36 k-points, spin-polarised): 69 s (5 steps) and 89 s (4 steps) on 16 vCPUs (Intel Xeon).", "r²SCAN+U single point with band energies, 3 runs (28 atoms, 150 k-points, spin-polarised): from 54 s (bands at 19 k-points) to 3.0 min (bands at 65 k-points) on 16 vCPUs (Intel Xeon), summing to 5.9 min.", "Together these used 3.0 vCPU-hours."]}}